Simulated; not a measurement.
{"formula": "Ti4VGa3", "space_group": "I4/mcm", "property": "relaxed structure and formation energy", "method": {"name": "r²SCAN", "program": "dft", "known_error": "On magnetic metals in our tests, it missed measured formation enthalpies by 0.08 eV per atom and volumes by 2% on average. Its competing phases and elements may have used any of our builds. Put on one zero, their energies agreed within 0.13 meV per atom in nine of ten, but about one magnetic run in fifty ended in another state."}, "notes": ["A learned potential took the relaxation's first steps, and DFT finished it. No distortion of lower symmetry was looked for, except any that an order of spins or orbitals brings, so the crystal may be unstable against one.", "The hull is built from a list of measured and predicted phases of these elements, in the same method. Most of those were relaxed by a learned potential and then loosely by DFT, which in a few left the potential's cell as it was.", "In our tests the cohesive energies of 22 transition metals missed by 0.4 eV per atom on average, and a compound carries its elements' errors in proportion.", "The states at the Fermi level are averaged over about 0.1 eV.", "A label such as Ga1 counts that element's sites, in the structure's order.", "The formation energy is relative to ω-Ti (lower in r²SCAN than its usual form), bcc V and α-Ga.", "r²SCAN can give a metal moments that are too large, or that the real one lacks, and can choose the wrong order."], "caution": "Some of these results are doubtful; see the notes after them.", "structure": {"cell": {"a": 10.052, "c": 5.006}, "sites": [["Ti", "16k", 0.0801, 0.2256, 0], ["V", "4b", 0, 0.5, 0.25], ["Ga", "4a", 0, 0, 0.25], ["Ga", "8h", 0.1602, 0.6602, 0]], "relaxed_in": "r²SCAN", "before_relaxation": {"source": "a guess, made by putting other elements into another crystal's structure, and relaxing or resizing it with learned potentials", "space_group": "I4/mcm", "cell": {"a": 10.074, "c": 4.944}, "sites": [["Ti", "16k", 0.0801, 0.2264, 0], ["V", "4b", 0, 0.5, 0.25], ["Ga", "4a", 0, 0, 0.25], ["Ga", "8h", 0.1594, 0.6594, 0]]}}, "values": {"formation_energy_eV_per_atom": -0.49, "energy_above_hull_meV_per_atom": 0, "cohesive_energy_eV_per_atom": 4.48, "band_gap_eV": 0.0, "states_at_fermi_level_per_eV_per_atom": 0.44, "unenhanced_sommerfeld_coefficient_mJ_per_K2_per_mol_of_atoms": 1.04, "density_g_per_cm3": 5.93, "volume_Å3_per_atom": 15.81, "magnetic_order": "ferrimagnetic", "kind_of_order_is_decided_in_this_method": true, "net_moment_μB_per_formula_unit": 2.38, "dimensions_of_bonding": 3, "is_polar": false, "nearest_neighbours_Å": {"Ga–Ga": 2.5, "V–V": 2.5, "V–Ga": 2.6, "Ti–Ga": 2.67}, "neighbours": {"Ti": "6 Ga at 2.67 to 2.87 Å, 7 Ti at 2.76 to 3.40 Å and 2 V at 3.13 Å", "V": "2 V at 2.50 Å, 4 Ga at 2.60 Å and 8 Ti at 3.13 Å", "Ga1": "2 Ga at 2.50 Å and 8 Ti at 2.71 Å", "Ga2": "2 V at 2.60 Å and 8 Ti (2 at 2.67, 2 at 2.69 and 4 at 2.87 Å)"}, "lowest_mixture_of_other_formulas": [{"formula": "Ti5Ga3", "space_group": "I4/mcm", "share_of_atoms": 0.5, "formation_energy_eV_per_atom": -0.507, "structure_is_from": "the Materials Project"}, {"formula": "Ti3V2Ga3", "space_group": "P6_3/mcm", "share_of_atoms": 0.5, "formation_energy_eV_per_atom": -0.45, "structure_is_by_analogy": true}], "energy_above_that_mixture_meV_per_atom": -11}, "notes_on_the_results": {"notes": ["Learned potentials relaxed some other structures of this formula and put them higher, and DFT didn't calculate them. The nearest is in space group I4/mmm, and is estimated to lie about 60 meV per atom higher.", "The relaxed crystal is itself among the listed phases, one built by analogy with a form of Ti₄VSi₃.", "In its magnetic order, a distortion shifts atoms by up to 0.03 Å, which is averaged out in the structure that is given."]}, "run_times": {"relaxation_and_ground_state": ["The learned potential PET-OMat, first guess at the structure, which DFT may not use (16 atoms): 7 s on 4 vCPUs (Intel Xeon).", "r²SCAN single point, 2 runs (16 atoms, spin-polarised): 1.8 min (180 k-points, light settings) and 3.2 min (45 k-points) on 4 vCPUs (AMD EPYC).", "r²SCAN single point, 3 runs (16 atoms, 180 k-points, spin-polarised, light settings): 37 s to 4.0 min each on 16 vCPUs (AMD EPYC), summing to 6.8 min.", "r²SCAN relaxation, 4 runs (spin-polarised): from 20 s (16 atoms, 160 k-points, 5 steps) to 1.9 min (16 atoms, 160 k-points, 6 steps) on 16 vCPUs (AMD EPYC), summing to 3.3 min.", "r²SCAN single point, 3 runs (16 atoms, 180 k-points, light settings): from 14 s to 24 s (spin-polarised) on 4 vCPUs (AMD EPYC), summing to 61 s.", "r²SCAN single point, 71 runs (spin-polarised): from 12 s to 1.8 min (both of those: 16 atoms, 180 k-points, light settings) on 16 vCPUs (AMD EPYC), summing to 52 min.", "r²SCAN single point with band energies (16 atoms, 360 k-points, bands at 129 k-points, spin-polarised): 53 s on 16 vCPUs (AMD EPYC).", "Together these used 17 vCPU-hours."]}}